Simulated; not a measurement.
{"formula": "Na2ZrSe3", "space_group": "C2/m", "property": "vacancy", "of": {"defect": "Na vacancy", "site": ["Na", "2a", 0, 0, 0], "charge": 0}, "method": {"name": "r²SCAN supercell, relaxed in a fixed cell", "program": "dft", "known_error": "In 25 pure metals the vacancy's energy was 0.3 eV from the measured one on average and up to 1.1 eV off, and five vacancies other than O's in compounds with a gap were 0.2 to 1.1 eV too low; no alloy or metallic compound was checked, and of magnetic compounds only two oxides, whose O vacancies were 0.3 and 0.9 eV too high."}, "notes": ["It is in a supercell of 60 atoms that repeats every 11.6 Å.", "In the compound the chemical potential of Na is at most its element's, and wherever it is lower, the vacancy costs less by as much.", "This functional tends to spread holes that may really be localised, with a distortion and a deep level, and no starting structure was made to localise one.", "Only the neutral defect was calculated, though in a crystal with a gap a charged one may cost less.", "An element's sites are numbered in the order in which the structure lists them.", "The remaining notes are on the crystal's structure and ground state.", "The gap in r²SCAN is typically 20 to 30% too narrow, by our tests."], "caution": "Some of these results are doubtful; see the notes after them.", "structure": {"cell": {"a": 6.955, "b": 12.064, "c": 7.246, "beta": 108.9}, "sites": [["Na", "2a", 0, 0, 0], ["Na", "2d", 0, 0.5, 0.5], ["Na", "4g", 0, 0.3421, 0], ["Zr", "4h", 0, 0.1685, 0.5], ["Se", "4i", 0.2157, 0, 0.7239], ["Se", "8j", 0.2441, 0.18, 0.2748]], "relaxed_in": "r²SCAN", "starting_structure": "a measured one from the Crystallography Open Database"}, "values": {"formation_energy_with_its_atom_put_in_its_element_eV": 3.16, "the_same_with_no_atom_moved_eV": 3.26, "element_as": "bcc Na (space group Im-3m)", "change_of_net_moment_muB": null}, "ground_state": {"method": "r²SCAN", "program": "dft", "energy_above_hull_meV_per_atom": 0, "magnetic_order": "none"}, "notes_on_the_results": {"notes": ["Of the sites that DFT relaxed, the cheapest is Na1.", "Relaxing moves the nearest atoms: 6 Se by under 0.01 Å on average.", "It has no moment in this cell, where both spins share an odd number of electrons equally, though a lone vacancy would have at least one unpaired. The crystal's gap in r²SCAN is 1.69 eV, and the vacancy leaves 1.0 holes in the valence band or near it. Electrons or holes crowd the band of so small a cell, and an estimate of that, 0.08 eV, has been taken off the energy.", "A learned potential (PET-OMat) gave DFT its first guesses, and found no other low minimum by pushing the atoms around this vacancy. Also relaxed: Na3, 0.01 eV higher (its largest move is Na's 0.08 Å); Na2, 0.20 eV higher (its largest move is Zr's 0.05 Å)."]}, "run_times": {"this_property": ["The learned potential PET-OMat, relaxations of a supercell with a vacancy (59 atoms, 3 defect positions): 30 s on 16 vCPUs (Intel Xeon).", "r²SCAN relaxation in a fixed cell, 4 runs (6 k-points): from 66 s (59 atoms, 3 steps) to 4.9 min (59 atoms, 4 steps) on 16 vCPUs (AMD EPYC), summing to 11 min.", "r²SCAN single point, 11 runs (59 atoms): from 23 s (6 k-points) to 4.6 min (6 k-points, spin-polarised) on 16 vCPUs, summing to 22 min.", "r²SCAN single point, 2 runs (12 atoms): 15 s (30 k-points) and 25 s (75 k-points) on 4 vCPUs (AMD EPYC).", "Together these used 9.1 vCPU-hours.", "Its runs, timed or not, include those on the perfect crystal, but not any shared ones behind its element's energy."]}}